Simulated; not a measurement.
{"formula": "CsRb2Al3F12", "space_group": "R-3m", "property": "refractive index and optical absorption", "method": {"name": "r²SCAN by independent particles, moved to HSE06's gap, without excitons, local fields, phonons or spin–orbit coupling", "program": "dft", "known_error": "In our tests on 54 crystals with direct gaps over 1.2 eV, it missed the refractive index measured below the gap by 3% on average, while Abbe numbers were about a quarter too high, and absorption near the edge was often only half the measured."}, "notes": ["The onsets rest on HSE06's gap, which is too narrow in such halides, and leave out excitons, which lower a real edge and so take back part of that error. In our tests on five, that gap lay from 1.5 eV under the measured edge of absorption to 0.3 above it.", "The remaining notes are on the crystal's structure and ground state.", "The gap of a halide in r²SCAN is typically 25 to 35% too narrow, by our tests."], "caution": "Some of these results are doubtful; see the notes after them.", "structure": {"cell": {"a": 7.066, "c": 18.936}, "sites": [["Cs", "3a", 0, 0, 0], ["Rb", "6c", 0, 0, 0.3766], ["Al", "9d", 0.5, 0, 0.5], ["F", "18h", 0.1252, 0.8748, 0.1509], ["F", "18h", 0.1361, 0.8639, 0.7434]], "relaxed_in": "r²SCAN", "starting_structure": "a calculated one from the Alexandria database"}, "values": {"refractive_index_at_long_wavelengths": 1.41, "electronic_permittivity": 1.99, "refractive_index_at_589_nm": 1.42, "birefringence_at_long_wavelengths": 0.002, "birefringence_at_589_nm": 0.002, "abbe_number": 120, "onset_of_direct_absorption_at_1_per_μm_eV": 8.68, "onset_above_band_gap_eV": 0.07, "onset_of_direct_absorption_at_10_per_μm_eV": 10.42, "direct_absorption_at_589_nm_per_μm": 0, "efficiency_of_an_ideal_solar_cell_0.5_μm_thick_by_direct_absorption_percent": 0.0}, "ground_state": {"method": "r²SCAN", "program": "dft", "energy_above_hull_meV_per_atom": 42, "magnetic_order": "none"}, "notes_on_the_results": {"notes": ["Every transition is moved up by 1.23 eV, which makes the least direct gap 8.62 eV, as in HSE06. That is also its band gap, to within 0.02 eV.", "The transition across r²SCAN's least direct gap, at Γ, is allowed: its Kane energy 2|p|²/m is 1.86 eV, as a mean over polarisations (2.8 across c and 0.00 along c). That is summed over the 2 transitions within about 0.03 eV of the lowest.", "Some polarisation reaches 1 per μm at 8.65 eV, and at 9.20 eV all of them do, a spread of 0.55 eV. By axis, it is first reached at 8.65 eV across c and 9.20 eV along c.", "Up to 16 eV, the mean ε₂, smoothed by 0.1 eV, has peaks of 1.3 at 13.2 eV, 2.2 at 14.7 eV and 1.9 at 15.7 eV.", "Spin–orbit coupling, which is left out, narrows the band gap by 0.06 eV, and may move the onsets by as much."]}, "run_times": {"this_property": ["HSE06 single point with band energies (18 atoms, 25 k-points, bands at 4 k-points): 13 s on 16 vCPUs (Intel Xeon).", "r²SCAN single point with independent-particle optics (18 atoms, 4×4×4 k-mesh, 126 bands, k·p interpolation between the k-points): 87 s on 4 vCPUs (Intel Xeon).", "r²SCAN single point with independent-particle optics (18 atoms, 4×4×4 k-mesh, 1 k-point for the optics, 43 empty bands): 20 s on 4 vCPUs (Intel Xeon).", "Together these used 11 vCPU-minutes."]}}